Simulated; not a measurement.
{"formula": "FrBeCl3", "space_group": "C2/m", "property": "electric field gradients and quadrupole couplings", "method": {"name": "r²SCAN+rVV10", "program": "dft", "known_error": "In our tests on 74 crystals, 83 quadrupole couplings of various elements lay typically 10% from the measured ones, and within 25% four times in five, though small ones can be far off."}, "notes": ["The gradients are for atoms at rest. Vzz is the tensor's principal value of largest size. A coupling is the size of eQVzz/h, for the isotope's tabulated quadrupole moment Q (Stone, IAEA, INDC(NDS)-0833, 2021). A site's number counts its element's sites in the structure's order.", "We haven't compared a gradient at Fr with measurement, so the known error doesn't cover it.", "The values leave out spin–orbit coupling.", "The remaining notes are on the crystal's structure and ground state.", "Nearly all the compounds of Fr from which the hull is built are copies of like elements' compounds, so a missing competing phase is likelier than usual.", "The gap of a halide in r²SCAN+rVV10 is typically 25 to 35% too narrow, by our tests."], "caution": "Some of these results are doubtful; see the notes after them.", "values": {"sites": {"Fr": {"Vzz_1e21_V_per_m2": -2.9, "asymmetry": 0.27}, "Be": {"Vzz_1e21_V_per_m2": -0.27, "asymmetry": 0.94, "isotope": "9Be", "quadrupole_coupling_size_MHz": 0.339, "highest_NQR_line_MHz": 0.193}, "Cl1": {"Vzz_1e21_V_per_m2": -9.57, "asymmetry": 0.02, "Vzz_axis": "at 90° to its shortest bond (to Be)", "isotope": "35Cl", "quadrupole_coupling_size_MHz": 18.9, "highest_NQR_line_MHz": 9.45}, "Cl2": {"Vzz_1e21_V_per_m2": 9.26, "asymmetry": 0.12, "Vzz_axis": "towards a neighbouring Be", "isotope": "35Cl", "quadrupole_coupling_size_MHz": 18.3, "highest_NQR_line_MHz": 9.17}}}, "structure": {"cell": {"a": 11.252, "b": 9.03, "c": 5.643, "beta": 89.04}, "sites": [["Fr", "4i", 0.1767, 0, 0.7074], ["Be", "4g", 0, 0.3466, 0], ["Cl", "4i", 0.3979, 0, 0.1917], ["Cl", "8j", 0.0994, 0.2252, 0.211]], "relaxed_in": "r²SCAN+rVV10", "starting_structure": "a guess, made by putting other elements into another crystal's structure, with its cell estimated from like compounds, by learned potentials and a fit to DFT's volumes"}, "ground_state": {"method": "r²SCAN+rVV10", "program": "dft", "energy_above_hull_meV_per_atom": 0, "magnetic_order": "none"}, "notes_on_the_results": {"notes": ["By Löwdin's projections, Cl1's p orbital along the axis of Vzz holds 1.91 electrons, and the two across it 1.73 each on average; Cl2's p orbital along the axis of Vzz holds 1.72 electrons, and the two across it 1.91 each on average. These counts move charge from anions to cations, so they compare only between sites with like neighbours, and to about 0.03 electron. In our tests an imbalance of under 0.2 electron followed the gradient poorly.", "Where the asymmetry is near 1, Vzz's sign and axis say little."]}, "run_times": {"this_property": ["r²SCAN+rVV10 single point with electric field gradients (10 atoms, 128 k-points): 23 s on 4 vCPUs (Intel Xeon).", "r²SCAN+rVV10 single point (10 atoms, 128 k-points): 32 s on 4 vCPUs (Intel Xeon).", "Together these used 3.7 vCPU-minutes."]}}